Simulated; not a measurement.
{"formula": "CdTe", "space_group": "F-43m", "property": "the elastic constants, and the bulk, shear and Young's moduli", "method": {"name": "small strains, starting from the crystal as relaxed in optB88-vdW", "program": "VASP 6.6.1", "run_in": "optB88-vdW", "as_run": ["VASP strained the relaxed crystal, in optB88-vdW."], "in_general": "The cell is strained slightly along each independent direction, its atoms are relaxed, and the elastic constants are read from the stresses, in the ground state's own method and magnetic order. The moduli are Hill's means for a dense polycrystal at 0 K. They say how a perfect crystal gives at first, and nothing of when it yields or breaks. Our DFT code, VASP or ABINIT gives the forces and stresses, and our own scripts fit the constants to them. Outside our DFT code they also relax the atoms, and they correct VASP's stress for its cutoff."}, "notes": ["VASP strained the relaxed crystal, in optB88-vdW."], "structure": {"cell": {"a": 6.586}, "sites": [["Cd", "4a", 0, 0, 0], ["Te", "4c", 0.25, 0.25, 0.25]], "relaxed_in": "optB88-vdW", "starting_structure": "a measured one from the Crystallography Open Database"}, "values": {"bulk_modulus_in_GPa": 37, "shear_modulus_in_GPa": 12, "Young's_modulus_in_GPa": 33}, "notes_on_the_results": {"notes": ["Elastic constants in GPa (atoms relaxed under strains of about 1%): C₁₁ = 47.2, C₁₂ = 32.6, C₄₄ = 17.6.", "A polycrystal, by Hill's mean: bulk modulus 37.5 GPa, shear modulus 12.4 GPa, Young's modulus 33.4 GPa, Poisson's ratio 0.35."]}, "run_times": {"this_calculation": ["The learned potential PET-OMat, finite-difference Hessian to precondition DFT's relaxation, 2 runs (2 atoms): 8 to 9 s each on 4 vCPUs (AMD EPYC).", "VASP, optB88-vdW relaxation in a fixed cell for the elastic constants, 2 runs (2 atoms, 18×18×18 k-mesh, 2 steps): 2.4 to 2.5 min each on 16 vCPUs.", "Together these used 79 vCPU-minutes."]}}